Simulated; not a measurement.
{"fragment": "MoO2Br2", "formula": "MoO2Br2", "covered_by": "Si*, 28 in the cell, or 20.7 a nm²", "face": "Mo₃Si(110)", "about": "Part of a network of reactions for the thermal atomic layer deposition of Mo3Si on itself. The slab was cut from the crystal at rev-vdW-DF2's lattice (a = 4.891 Å), and is 6.7 Å thick, with its lowest 44% of atoms held and Si outermost. In rev-vdW-DF2 it had the lowest surface energy of 15 endings of 5 low-index faces that aren't polar, each in its smallest cell, at chemical potentials midway between those of the film's equilibria with its two neighbouring solids. In rev-vdW-DF2's tests of this slab with Cl, CO and an adatom, a finer k-mesh than the energies' moved an energy of adsorption by up to 0.008 eV (0.5%), a wider cell (where the site was the same) by 0.005 eV (0.3%), and more held layers by 0.05 eV (3.1%), where the percentages are of those energies' mean size.", "method": "Plane-wave PAW DFT in our DFT code. rev-vdW-DF2 made the structures and vibrations, from starts that learned potentials proposed, and r²SCAN+rVV10, optB88-vdW and RPBE are single points on those structures. optB88-vdW is close kin to rev-vdW-DF2, so their agreement shows little. RPBE has no dispersion, so it binds large fragments too weakly, to the slab and to each other. A star marks what is adsorbed. Energies are electronic, with no zero-point energy unless they say so. PET-MAD ran with D3 dispersion. The slab is Mo48Si24, with its lowest 32 atoms held, in a cell of 1.35 nm² by 25 Å, with a dipole correction. Its k-mesh is 2×2 shifted for structures and 3×3 shifted for energies, which are extrapolated from a Gaussian smearing of 0.2 eV. Each energy had a search for lower electronic states. rev-vdW-DF2's also tested for a magnet, and the other methods have spin only where it found one. In a bond or a structure the slab's atoms are marked (s) and the layer's (l), and z is from the slab's highest atom under the layer alone. Atoms count as bonded within 1.22 times the sum of their covalent radii plus 0.1 Å, and hollows of different stacking aren't told apart. Wavenumbers are with the slab held still, so by the reduced mass the stretch of a bond to one of its atoms is too low, by up to about half where that atom is much the lighter. The layer is held still too, so the stretch of a heavy atom's bond to one of its light atoms can be several times too low. The layer serves as the surface. Its atoms stay near their places in the lowest arrangement found in which all touch the slab, and none of the slab's moves by over about 1.8 Å. Each energy is taken against that layer alone. Whatever the equation names is added to the whole layer. Whether such a layer would form, or last at a process's temperature, isn't tested here.", "the_layer_alone_in_rev-vdW-DF2": {"copies_by_their_bonds": {"Si to 2 Mo and 2 Si": 8, "Si to 1 Si": 8, "Si to 3 Mo and 3 Si": 4, "Si to 1 Mo": 4, "Si to 3 Mo and 1 Si": 4}, "contacts_of_bonding_length_between_copies": {"Si–Si": 60}}, "known_errors": ["Against 9 binding energies of H, O and small molecules on Ru, Rh and Ir, derived from measurements, the mean absolute error was 0.33 eV (29% of the mean size) in rev-vdW-DF2, 0.49 (43%) in r²SCAN+rVV10, 0.33 (29%) in optB88-vdW and 0.29 (25%) in RPBE. In rev-vdW-DF2, all of them were too strong. RPBE's error is mostly that of NH₃ and two alkanes, which it binds too weakly or not at all. In rev-vdW-DF2, 7 differences between them of over 0.2 eV (0.61 on average) were 25% off, and 100% had the right sign. So rev-vdW-DF2 missed our pass mark (0.2 eV and 25%, with differences under 50% off and 85% right in sign). Trends between faces are barely tested. No measured case had a halogen, a precursor or a large ligand, or was on Mo or a compound.", "In all 26 whole reactions that were checked against tabulated enthalpies (of metal halides, carbonyls and RuO₄), all four methods put the way from the gaseous precursor to the film too far uphill, by a mean 1.6 to 1.9 eV a molecule (47% to 57% of the mean size). Their spread doesn't show this error, and how it's shared among the steps is unknown.", "That check is of clean faces. Among spectators only two values were checked, water's binding among O on Ru and CO's barrier to burning among O on Rh (with 0.44 of a layer, against the measured 0.5), and the mean absolute error was 0.18 eV (20% of the mean size) in rev-vdW-DF2, 0.33 (37%) in r²SCAN+rVV10, 0.18 (21%) in optB88-vdW and 0.27 (30%) in RPBE. These are too few for a pass.", "A lower arrangement may exist. A fragment that is no step's reactant has seldom had such a start.", "Of 161 random states and tops on covered faces, a search twice as long from another seed found one lower by over 0.1 eV for 29 (18%), by 1.12 eV at most, and only a higher one for 25. It found one for 1 of the 2 that had none.", "In 14 random cases with no spin in the narrower cells, VASP's r²SCAN+rVV10 gave the saddles' heights over their two ends within 0.008 eV of this program's on average (1.0% of their mean size), and 0.04 eV at worst."], "search": "The learned potential PET-MAD relaxed 112 starts, and then 96 changes to the lowest. The starts brought the free molecule down onto the layer, and as that could bond its centre to the surface, 72 more were docked. Another learned potential relaxed the lowest again, with more starts. DFT relaxed 3 of the proposed structures.", "reaction": "MoO2Br2(g) → MoO2Br2*", "its_energy_eV": {"covered": {"r²SCAN+rVV10": -3.86, "optB88-vdW": -4.19, "RPBE": -2.18, "signs": "agree"}}, "in_rev-vdW-DF2": {"bonded": "Mo to 4 Si; Br to 1 Si; O to 1 Si (×2)", "bonds_to_the_slab_Å": {"Mo1–Si(l)": [2.58, 2.58, 2.85, 3.12], "Br3–Si(l)": [2.34], "O4–Si(l)": [1.65], "O5–Si(l)": [1.7]}, "own_bonds_Å": {"Mo1–Br2": 2.51, "Mo1–Br3": 2.94, "Mo1–O4": 1.92, "Mo1–O5": 1.97}, "bader_charge_e": -2.22, "bader_charges_e": {"Mo1": 1.39, "Br2": -0.45, "Br3": -0.57, "O4": -1.29, "O5": -1.3}, "work_function_eV": {"the_layer_alone": 4.52, "with_it": 4.8}, "structure_Å": "Mo1 0.00 0.00 4.08; Br2 -2.12 -0.49 5.32; Br3 -0.53 2.50 5.53; O4 0.22 -1.90 4.03; O5 1.88 0.43 4.44; Si(l) -1.79 0.23 2.23; Si(l) 0.64 -2.69 2.64; Si(l) 0.53 -0.18 1.56; Si(l) 0.88 2.17 2.45; Si(l) -0.84 3.42 3.41; Si(l) 2.93 1.23 3.37"}, "notes": ["So that value says nothing of the layer's effect, and isn't given."], "doubts": ["Some of these results are doubtful; see the notes after them."], "notes_on_the_results": {"doubts": ["MoO2Br2* moves distant atoms of the slab or the layer by up to 1.34 Å, so its energy may include a change of the face itself.", "In rev-vdW-DF2 2 of 3 starts of MoO2Br2* didn't stay as they were. The lowest of those moved an atom of the surface by 2.1 Å, 0.06 eV below the given state, which may be short-lived.", "The layer itself may not last. In rev-vdW-DF2 a structure of it in which a copy rose out of contact with the slab lay 0.97 eV lower, and was set aside."]}, "run_times": ["a search for a fragment's layers with the learned potential PET-MAD (104 atoms): 2,033 s on 16 vCPUs (AMD EPYC).", "anneals by molecular dynamics, and relaxations with a learned potential, and not DFT (100 atoms): 120 s on one shared H100.", "relaxations with a learned potential, and not DFT, 2 runs (100 to 105 atoms): 1 to 30 s each on one shared H100.", "rev-vdW-DF2 relaxation of a slab in our DFT code, 7 runs (100 to 105 atoms): 78 to 1,048 s each on 16 vCPUs (AMD EPYC, Intel Xeon).", "rev-vdW-DF2 single point on a slab in our DFT code, with a search for lower electronic states, 4 runs (100 to 105 atoms): 25 to 1,408 s each on 16 vCPUs (AMD EPYC, Intel Xeon).", "a search for a fragment's poses with the learned potential PET-MAD (105 atoms): 1,874 s on 16 vCPUs (AMD EPYC).", "r²SCAN+rVV10 single point on a slab in our DFT code, with a search for lower electronic states, 2 runs (100 to 105 atoms): 411 to 449 s each on 16 vCPUs (Intel Xeon).", "optB88-vdW single point on a slab in our DFT code, with a search for lower electronic states, 2 runs (100 to 105 atoms): 56 to 169 s each on 16 vCPUs (AMD EPYC).", "RPBE single point on a slab in our DFT code, with a search for lower electronic states, 2 runs (100 to 105 atoms): 55 to 66 s each on 16 vCPUs (Intel Xeon).", "rev-vdW-DF2 force constants of an adsorbate by finite differences in our DFT code (105 atoms): 1,027 s on 16 vCPUs (Intel Xeon)."]}